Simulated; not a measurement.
{"series": "Ions by the loss of X from PtMe3X, in the gas", "what_changes": "the ligand X", "about": "These values are gathered from the members' own records, and the series may have further members that aren't given here. A pair of members is compared in the methods that have both. The methods disagree on it if two put it in opposite orders, each by more than any stated margin, and it's otherwise too close to tell if one is within that margin. Signs are counted likewise. A percentage is null where the mean size is within the margin. Agreement between methods doesn't show that they're right.", "quantities": [{"quantity": "the threshold at 0 K of dissociative attachment, with the electron on what is lost, in eV", "methods_and_checks": ["A threshold is the least energy that an electron has to bring for the parts at rest, with no barrier or resonance calculated, and a negative one means that the step gives out energy. Single points in PySCF, in a triple-zeta basis with diffuse functions (quadruple zeta for CCSD(T)), on ωB97X-D3(BJ) structures, with a shared spin–orbit shift and, unless the value is vertical, zero-point energy. A member may never have been made. Each ion has the lowest form that any start reached. Other isomers weren't searched for, and may lie lower. Thresholds of attachment aren't checked against measurements."], "members": [{"member": "e⁻ + PtCpMe3 → PtMe3 + Cp⁻ (X = Cp)", "ωB97M-V": 1.46, "PBE0-D3(BJ)": 1.41, "r²SCAN-D4": 1.31, "B2GP-PLYP-D3(BJ)": 1.64}, {"member": "e⁻ + Pt(MeCp)Me3 → PtMe3 + MeCp⁻ (X = MeCp, methylcyclopentadienyl)", "ωB97M-V": 1.66, "PBE0-D3(BJ)": 1.6, "r²SCAN-D4": 1.48, "B2GP-PLYP-D3(BJ)": 1.86}, {"member": "e⁻ + PtHMe3 → PtMe3 + H⁻ (X = H)", "ωB97M-V": 1.56, "PBE0-D3(BJ)": 1.66, "r²SCAN-D4": 1.61, "B2GP-PLYP-D3(BJ)": 1.8, "CCSD(T)": 1.68}, {"member": "e⁻ + PtMe3(NH2) → PtMe3 + NH2⁻ (X = NH2, amido)", "ωB97M-V": 1.87, "PBE0-D3(BJ)": 1.95, "r²SCAN-D4": 1.93, "B2GP-PLYP-D3(BJ)": 1.99, "CCSD(T)": 1.94}, {"member": "e⁻ + PtMe3(OH) → PtMe3 + OH⁻ (X = OH, hydroxo)", "ωB97M-V": 1.35, "PBE0-D3(BJ)": 1.41, "r²SCAN-D4": 1.46, "B2GP-PLYP-D3(BJ)": 1.42, "CCSD(T)": 1.42}], "agreement": {"margin": 0.05, "all methods": {"on_each_member's_sign": {"agree": 5, "disagree": 0}, "on_each_pair's_order": {"agree": 7, "disagree": 2, "too_close_to_tell": 1}}, "PBE0-D3(BJ) against ωB97M-V": {"on_each_member's_sign": {"agree": 5, "disagree": 0}, "on_each_pair's_order": {"agree": 8, "disagree": 1, "too_close_to_tell": 1}, "mean_difference": 0.026, "mean_absolute_difference_as_percent_of_the_mean_size": 4.4, "mean_absolute_difference_in_changes_between_members_as_percent_of_their_mean_size": 36.3}, "r²SCAN-D4 against ωB97M-V": {"on_each_member's_sign": {"agree": 5, "disagree": 0}, "on_each_pair's_order": {"agree": 7, "disagree": 2, "too_close_to_tell": 1}, "mean_difference": -0.022, "mean_absolute_difference_as_percent_of_the_mean_size": 7.0, "mean_absolute_difference_in_changes_between_members_as_percent_of_their_mean_size": 63.7}, "B2GP-PLYP-D3(BJ) against ωB97M-V": {"on_each_member's_sign": {"agree": 5, "disagree": 0}, "on_each_pair's_order": {"agree": 10, "disagree": 0}, "mean_difference": 0.162, "mean_absolute_difference_as_percent_of_the_mean_size": 10.3, "mean_absolute_difference_in_changes_between_members_as_percent_of_their_mean_size": 33.9}, "CCSD(T) against ωB97M-V": {"on_each_member's_sign": {"agree": 3, "disagree": 0}, "on_each_pair's_order": {"agree": 3, "disagree": 0}, "mean_difference": 0.0867, "mean_absolute_difference_as_percent_of_the_mean_size": 5.4, "mean_absolute_difference_in_changes_between_members_as_percent_of_their_mean_size": 9.6}}}, {"quantity": "the threshold at 0 K of dissociative ionisation, in eV", "methods_and_checks": ["A threshold is the least energy that an electron has to bring for the parts at rest, with no barrier or resonance calculated, and a negative one means that the step gives out energy. Single points in PySCF, in a triple-zeta basis with diffuse functions (quadruple zeta for CCSD(T)), on ωB97X-D3(BJ) structures, with a shared spin–orbit shift and, unless the value is vertical, zero-point energy. A member may never have been made. Each ion has the lowest form that any start reached. Other isomers weren't searched for, and may lie lower. The check that follows covers only the members that are marked as within it. On 16 measured thresholds of dissociative ionisation (of halomethanes, three hydrides and three carbonyls), ωB97M-V is off by a mean of 0.25 eV (2.1%), which passes the limit of 3% that was set beforehand, as do its trends."], "members": [{"member": "e⁻ + PtCpMe3 → PtMe3⁺ + Cp + 2 e⁻ (X = Cp)", "ωB97M-V": 9.83, "PBE0-D3(BJ)": 9.65, "r²SCAN-D4": 9.51, "B2GP-PLYP-D3(BJ)": 9.89}, {"member": "e⁻ + Pt(MeCp)Me3 → PtMe3⁺ + MeCp + 2 e⁻ (X = MeCp, methylcyclopentadienyl)", "ωB97M-V": 9.84, "PBE0-D3(BJ)": 9.65, "r²SCAN-D4": 9.49, "B2GP-PLYP-D3(BJ)": 9.92}, {"member": "e⁻ + PtHMe3 → PtMe3⁺ + H + 2 e⁻ (X = H)", "ωB97M-V": 8.9, "PBE0-D3(BJ)": 8.75, "r²SCAN-D4": 8.8, "B2GP-PLYP-D3(BJ)": 8.72, "CCSD(T)": 8.89}, {"member": "e⁻ + PtMe3(NH2) → PtMe3⁺ + NH2 + 2 e⁻ (X = NH2, amido)", "ωB97M-V": 9.12, "PBE0-D3(BJ)": 9.0, "r²SCAN-D4": 8.97, "B2GP-PLYP-D3(BJ)": 9.05, "CCSD(T)": 9.15}, {"member": "e⁻ + PtMe3(OH) → PtMe3⁺ + OH + 2 e⁻ (X = OH, hydroxo)", "ωB97M-V": 9.64, "PBE0-D3(BJ)": 9.49, "r²SCAN-D4": 9.58, "B2GP-PLYP-D3(BJ)": 9.57, "CCSD(T)": 9.69}], "agreement": {"margin": 0.05, "all methods": {"on_each_member's_sign": {"agree": 5, "disagree": 0}, "on_each_pair's_order": {"agree": 7, "disagree": 2, "too_close_to_tell": 1}}, "PBE0-D3(BJ) against ωB97M-V": {"on_each_member's_sign": {"agree": 5, "disagree": 0}, "on_each_pair's_order": {"agree": 9, "disagree": 0, "too_close_to_tell": 1}, "mean_difference": -0.158, "mean_absolute_difference_as_percent_of_the_mean_size": 1.7, "mean_absolute_difference_in_changes_between_members_as_percent_of_their_mean_size": 6.6}, "r²SCAN-D4 against ωB97M-V": {"on_each_member's_sign": {"agree": 5, "disagree": 0}, "on_each_pair's_order": {"agree": 7, "disagree": 2, "too_close_to_tell": 1}, "mean_difference": -0.196, "mean_absolute_difference_as_percent_of_the_mean_size": 2.1, "mean_absolute_difference_in_changes_between_members_as_percent_of_their_mean_size": 30.9}, "B2GP-PLYP-D3(BJ) against ωB97M-V": {"on_each_member's_sign": {"agree": 5, "disagree": 0}, "on_each_pair's_order": {"agree": 9, "disagree": 0, "too_close_to_tell": 1}, "mean_difference": -0.036, "mean_absolute_difference_as_percent_of_the_mean_size": 1.0, "mean_absolute_difference_in_changes_between_members_as_percent_of_their_mean_size": 25.1}, "CCSD(T) against ωB97M-V": {"on_each_member's_sign": {"agree": 3, "disagree": 0}, "on_each_pair's_order": {"agree": 3, "disagree": 0}, "mean_difference": 0.0233, "mean_absolute_difference_as_percent_of_the_mean_size": 0.3, "mean_absolute_difference_in_changes_between_members_as_percent_of_their_mean_size": 8.1}}}, {"quantity": "the threshold at 0 K of dissociative attachment, with the electron on what remains, in eV", "methods_and_checks": ["A threshold is the least energy that an electron has to bring for the parts at rest, with no barrier or resonance calculated, and a negative one means that the step gives out energy. Single points in PySCF, in a triple-zeta basis with diffuse functions (quadruple zeta for CCSD(T)), on ωB97X-D3(BJ) structures, with a shared spin–orbit shift and, unless the value is vertical, zero-point energy. A member may never have been made. Each ion has the lowest form that any start reached. Other isomers weren't searched for, and may lie lower. Thresholds of attachment aren't checked against measurements."], "members": [{"member": "e⁻ + PtCpMe3 → PtMe3⁻ + Cp (X = Cp)", "ωB97M-V": 1.25, "PBE0-D3(BJ)": 1.29, "r²SCAN-D4": 1.25, "B2GP-PLYP-D3(BJ)": 1.51}, {"member": "e⁻ + Pt(MeCp)Me3 → PtMe3⁻ + MeCp (X = MeCp, methylcyclopentadienyl)", "ωB97M-V": 1.26, "PBE0-D3(BJ)": 1.29, "r²SCAN-D4": 1.23, "B2GP-PLYP-D3(BJ)": 1.54}, {"member": "e⁻ + PtHMe3 → PtMe3⁻ + H (X = H)", "ωB97M-V": 0.32, "PBE0-D3(BJ)": 0.39, "r²SCAN-D4": 0.54, "B2GP-PLYP-D3(BJ)": 0.34, "CCSD(T)": 0.3}, {"member": "e⁻ + PtMe3(NH2) → PtMe3⁻ + NH2 (X = NH2, amido)", "ωB97M-V": 0.54, "PBE0-D3(BJ)": 0.64, "r²SCAN-D4": 0.71, "B2GP-PLYP-D3(BJ)": 0.67, "CCSD(T)": 0.56}, {"member": "e⁻ + PtMe3(OH) → PtMe3⁻ + OH (X = OH, hydroxo)", "ωB97M-V": 1.06, "PBE0-D3(BJ)": 1.13, "r²SCAN-D4": 1.32, "B2GP-PLYP-D3(BJ)": 1.2, "CCSD(T)": 1.09}], "agreement": {"margin": 0.05, "all methods": {"on_each_member's_sign": {"agree": 5, "disagree": 0}, "on_each_pair's_order": {"agree": 7, "disagree": 2, "too_close_to_tell": 1}}, "PBE0-D3(BJ) against ωB97M-V": {"on_each_member's_sign": {"agree": 5, "disagree": 0}, "on_each_pair's_order": {"agree": 9, "disagree": 0, "too_close_to_tell": 1}, "mean_difference": 0.062, "mean_absolute_difference_as_percent_of_the_mean_size": 7.0, "mean_absolute_difference_in_changes_between_members_as_percent_of_their_mean_size": 6.6}, "r²SCAN-D4 against ωB97M-V": {"on_each_member's_sign": {"agree": 5, "disagree": 0}, "on_each_pair's_order": {"agree": 7, "disagree": 2, "too_close_to_tell": 1}, "mean_difference": 0.124, "mean_absolute_difference_as_percent_of_the_mean_size": 15.3, "mean_absolute_difference_in_changes_between_members_as_percent_of_their_mean_size": 30.9}, "B2GP-PLYP-D3(BJ) against ωB97M-V": {"on_each_member's_sign": {"agree": 5, "disagree": 0}, "on_each_pair's_order": {"agree": 9, "disagree": 0, "too_close_to_tell": 1}, "mean_difference": 0.166, "mean_absolute_difference_as_percent_of_the_mean_size": 18.7, "mean_absolute_difference_in_changes_between_members_as_percent_of_their_mean_size": 25.1}, "CCSD(T) against ωB97M-V": {"on_each_member's_sign": {"agree": 3, "disagree": 0}, "on_each_pair's_order": {"agree": 3, "disagree": 0}, "mean_difference": 0.01, "mean_absolute_difference_as_percent_of_the_mean_size": 3.6, "mean_absolute_difference_in_changes_between_members_as_percent_of_their_mean_size": 6.8}}}]}